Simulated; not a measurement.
{"material": "Ru(0001) on NbC(001) (rock salt structure)", "family": "metal films on conducting carbides and nitrides", "design": {"metal": "Ru(0001)", "substrate": "NbC(001)"}, "interface": "Ru(0001) on NbC(001) (rock salt structure)", "metal_structure": "hcp", "model": "A clean film on a clean face, at 0 K. It is strained to a common cell with at least six of its atoms to a layer, and never to a smaller one or a multiple of that, even where the two lattices match, so it usually meets the face at many different sites. The work of adhesion is the work to part them, or twice the metal's surface energy if that is less. The contact angle follows from it by the Young–Dupré equation.", "method": "r²SCAN+rVV10 with PAW at 450 eV, in the DFT code. The learned potential PET-MAD searched for the face's reconstruction and the film's placing, and DFT relaxed the lowest that it found, with the ceramic's lower half held and the film's outer layers rigid. There is no dipole correction. Each material's crystal and surface energy, and an insulator's band edges, were calculated once beforehand, and aren't among this design's timed runs.", "check_against_measurements": {"summary": "The work of adhesion was compared with published wetting, mostly read at second hand (Samsonov 1980, Xiao 1996, Nicholas 1998, Frage 2002, and others). Nearly all is of liquid drops, whose works were divided by 0.78, the median ratio of the liquids' measured tensions to the calculated surface energies. Only six pairs on these crystals were scored, too few for a verdict. Changes between Ag, Cu, Co and Ni on TiN were 0.89 J/m² off, against 1.68 for predicting none. The one change of substrate was 2.7 J/m² off, against a single doubtful angle for Co on ZrN, so the least change is supported only for a change of metal. On TiN and TiC, Ag, Cu, Co and Sn came out 0.5 to 1.2 J/m² too high. Pairs that reacted in the laboratory or were disputed were left out, though some are allowed here, such as Co on TiC. The angle was not scored, and the height is unchecked. Those six are all on the rock salt structure. Two that were found later, Cu on Mo₂C and Ag on Ti₂SnC, were missed by 0.1 and 0.2 J/m². The second was calculated to wet fully, so its value is just twice silver's surface energy. The other structures are unchecked, as are films of Sb, Bi and compounds.", "properties": {"work of adhesion": {"bar": "missed, with an error in a change of 1.30 J/m² where at most 0.45 was allowed, on 4 independent changes where 8 were needed", "least_change_taken_as_resolved": "1.5 J/m²"}}}, "work_of_adhesion_J_per_m2": 3.74, "work_to_part_J_per_m2": 3.74, "work_to_part_before_sides_relax_J_per_m2": 4.58, "work_to_part_by_PET_MAD_J_per_m2": 2.84, "contact_angle_degrees": 81, "metal_surface_energy_J_per_m2": 3.24, "ceramic_surface_energy_mean_of_both_faces_J_per_m2": 1.97, "first_layer_above_highest_ceramic_atom_angstrom": 2.09, "first_layer_to_nearest_ceramic_atom": {"Ru–Nb": {"least_angstrom": 2.53, "mean_angstrom": 2.69}, "Ru–C": {"least_angstrom": 2.07, "mean_angstrom": 2.47}}, "area_angstrom2": 70.1, "film_principal_strains": [0.0565, -0.0415], "angle_as_laid_between_film_shortest_in_plane_bond_and_face_shortest_repeat_degrees": 12.5, "k_mesh": [6, 2, 1], "structure_relaxed_by_PET_MAD": {"cell_angstrom": [[3.165, 3.165, 0.0], [-12.658, 9.494, 0.0], [0.0, 0.0, 26.344]], "elements": ["Nb", "Nb", "Nb", "Nb", "Nb", "Nb", "Nb", "C", "C", "C", "C", "C", "C", "C", "Nb", "Nb", "Nb", "Nb", "Nb", "Nb", "Nb", "C", "C", "C", "C", "C", "C", "C", "Nb", "Nb", "Nb", "Nb", "Nb", "Nb", "Nb", "C", "C", "C", "C", "C", "C", "C", "Nb", "Nb", "Nb", "Nb", "Nb", "Nb", "Nb", "C", "C", "C", "C", "C", "C", "C", "Ru", "Ru", "Ru", "Ru", "Ru", "Ru", "Ru", "Ru", "Ru", "Ru", "Ru", "Ru", "Ru", "Ru", "Ru", "Ru", "Ru", "Ru", "Ru", "Ru", "Ru", "Ru", "Ru", "Ru", "Ru", "Ru", "Ru", "Ru", "Ru", "Ru", "Ru", "Ru", "Ru", "Ru", "Ru", "Ru", "Ru", "Ru", "Ru", "Ru", "Ru", "Ru", "Ru", "Ru"], "positions_angstrom": [[-7.912, 11.076, 5.676], [-4.747, 7.911, 5.676], [-7.912, 7.911, 5.676], [-1.583, 4.746, 5.676], [-4.747, 4.746, 5.676], [1.582, 1.582, 5.676], [-1.583, 1.582, 5.676], [-9.494, 12.657, 5.5], [-6.33, 9.492, 5.5], [-9.494, 9.492, 5.5], [-3.165, 6.328, 5.5], [-6.33, 6.328, 5.5], [-0.001, 3.163, 5.5], [-3.165, 3.163, 5.5], [-9.494, 9.494, 7.774], [-6.329, 6.329, 7.774], [-6.329, 9.494, 7.774], [-3.164, 3.164, 7.774], [-3.164, 6.329, 7.774], [0.0, 0.0, 7.774], [-0.0, 3.164, 7.774], [-7.911, 11.076, 7.774], [-4.747, 7.911, 7.774], [-7.911, 7.911, 7.774], [-1.582, 4.747, 7.774], [-4.747, 4.747, 7.774], [1.582, 1.582, 7.774], [-1.582, 1.582, 7.774], [-7.94, 11.086, 9.985], [-4.735, 7.916, 9.952], [-7.898, 7.879, 9.987], [-1.6, 4.73, 9.951], [-4.77, 4.776, 10.002], [1.585, 1.598, 9.973], [-1.556, 1.561, 10.003], [0.005, 0.002, 10.034], [-6.334, 9.484, 10.003], [-9.5, 9.485, 10.002], [-3.163, 6.332, 9.995], [-6.327, 6.33, 10.038], [0.004, 3.166, 9.994], [-3.177, 3.149, 9.986], [-9.454, 9.455, 12.163], [-6.265, 6.382, 12.205], [-6.37, 9.533, 12.164], [-3.178, 3.152, 12.147], [-3.08, 6.285, 12.144], [-12.607, 9.554, 12.198], [-0.041, 3.243, 12.141], [-7.917, 11.05, 12.309], [-4.663, 7.936, 12.794], [-7.934, 7.9, 12.311], [-1.608, 4.721, 12.244], [-4.717, 4.725, 12.367], [-11.049, 11.15, 12.732], [-1.602, 1.611, 12.37], [0.005, 2.092, 14.473], [2.491, 2.764, 14.64], [-2.012, 4.322, 14.345], [0.632, 4.774, 14.403], [-4.24, 6.341, 14.468], [-1.557, 6.966, 14.404], [-6.073, 8.217, 14.47], [-3.569, 8.826, 14.643], [-8.106, 10.364, 14.393], [-8.628, 7.721, 14.394], [-10.777, 9.758, 14.465], [-0.599, 3.717, 16.509], [1.961, 4.32, 16.603], [-2.615, 5.734, 16.51], [-0.019, 6.314, 16.482], [-4.658, 7.725, 16.649], [-5.176, 5.13, 16.603], [-6.654, 9.777, 16.529], [-7.258, 7.207, 16.591], [-8.62, 11.735, 16.587], [-9.216, 9.174, 16.528], [1.394, 1.674, 16.648], [-0.094, 2.21, 18.716], [2.495, 2.786, 18.716], [-2.108, 4.224, 18.716], [0.481, 4.799, 18.716], [-4.122, 6.238, 18.716], [-1.533, 6.813, 18.716], [-6.136, 8.252, 18.716], [-3.546, 8.827, 18.716], [-8.149, 10.265, 18.716], [-8.725, 7.676, 18.716], [-10.739, 9.69, 18.716], [-0.574, 3.744, 20.844], [2.015, 4.32, 20.844], [-2.588, 5.758, 20.844], [0.002, 6.334, 20.844], [-4.601, 7.772, 20.844], [-5.177, 5.183, 20.844], [-6.615, 9.786, 20.844], [-7.19, 7.197, 20.844], [-8.629, 11.8, 20.844], [-9.204, 9.21, 20.844], [1.44, 1.731, 20.844]]}, "structure_relaxed_by_DFT": {"cell_angstrom": [[3.165, 3.165, 0.0], [-12.658, 9.494, 0.0], [0.0, 0.0, 26.344]], "elements": ["Nb", "Nb", "Nb", "Nb", "Nb", "Nb", "Nb", "C", "C", "C", "C", "C", "C", "C", "Nb", "Nb", "Nb", "Nb", "Nb", "Nb", "Nb", "C", "C", "C", "C", "C", "C", "C", "Nb", "Nb", "Nb", "Nb", "Nb", "Nb", "Nb", "C", "C", "C", "C", "C", "C", "C", "Nb", "Nb", "Nb", "Nb", "Nb", "Nb", "Nb", "C", "C", "C", "C", "C", "C", "C", "Ru", "Ru", "Ru", "Ru", "Ru", "Ru", "Ru", "Ru", "Ru", "Ru", "Ru", "Ru", "Ru", "Ru", "Ru", "Ru", "Ru", "Ru", "Ru", "Ru", "Ru", "Ru", "Ru", "Ru", "Ru", "Ru", "Ru", "Ru", "Ru", "Ru", "Ru", "Ru", "Ru", "Ru", "Ru", "Ru", "Ru", "Ru", "Ru", "Ru", "Ru", "Ru", "Ru", "Ru"], "positions_angstrom": [[-7.912, 11.076, 5.676], [-4.747, 7.911, 5.676], [-7.912, 7.911, 5.676], [-1.583, 4.746, 5.676], [-4.747, 4.746, 5.676], [1.582, 1.582, 5.676], [-1.583, 1.582, 5.676], [-9.494, 12.657, 5.5], [-6.33, 9.492, 5.5], [-9.494, 9.492, 5.5], [-3.165, 6.328, 5.5], [-6.33, 6.328, 5.5], [-0.001, 3.163, 5.5], [-3.165, 3.163, 5.5], [-9.494, 9.494, 7.774], [-6.329, 6.329, 7.774], [-6.329, 9.494, 7.774], [-3.164, 3.164, 7.774], [-3.164, 6.329, 7.774], [0.0, 0.0, 7.774], [0.0, 3.164, 7.774], [-7.911, 11.076, 7.774], [-4.747, 7.911, 7.774], [-7.911, 7.911, 7.774], [-1.582, 4.747, 7.774], [-4.747, 4.747, 7.774], [1.582, 1.582, 7.774], [-1.582, 1.582, 7.774], [-7.925, 11.079, 9.966], [-4.746, 7.91, 9.989], [-7.901, 7.902, 9.97], [-1.585, 4.74, 9.968], [-4.76, 4.754, 9.99], [1.581, 1.584, 9.992], [-1.58, 1.571, 9.992], [-0.002, 0.004, 10.05], [-6.323, 9.494, 10.018], [-9.498, 9.494, 10.017], [-3.171, 6.333, 10.038], [-6.328, 6.327, 10.05], [0.005, 3.155, 10.043], [-3.169, 3.163, 10.013], [-9.472, 9.476, 12.188], [-6.334, 6.378, 12.24], [-6.345, 9.514, 12.19], [-3.168, 3.166, 12.19], [-3.142, 6.306, 12.21], [-12.608, 9.478, 12.238], [-0.025, 3.189, 12.216], [-7.907, 11.05, 12.214], [-4.761, 7.926, 12.399], [-7.936, 7.914, 12.218], [-1.6, 4.733, 12.209], [-4.736, 4.712, 12.252], [-11.058, 11.049, 12.361], [-1.618, 1.595, 12.263], [0.361, 2.591, 14.683], [2.876, 3.232, 14.747], [-1.68, 4.669, 14.277], [1.035, 5.086, 14.34], [-3.79, 6.74, 14.662], [-1.277, 7.397, 14.33], [-5.606, 8.549, 14.506], [-3.14, 9.244, 14.752], [-7.833, 10.807, 14.287], [-8.209, 8.016, 14.291], [-10.481, 10.262, 14.48], [-0.23, 4.204, 16.568], [2.348, 4.759, 16.688], [-2.166, 6.139, 16.559], [0.378, 6.748, 16.527], [-4.247, 8.189, 16.735], [-4.766, 5.548, 16.68], [-6.249, 10.218, 16.532], [-6.854, 7.661, 16.629], [-8.197, 12.172, 16.62], [-8.81, 9.614, 16.529], [1.827, 2.115, 16.729], [0.308, 2.647, 18.726], [2.897, 3.222, 18.726], [-1.706, 4.661, 18.726], [0.883, 5.236, 18.726], [-3.72, 6.675, 18.726], [-1.13, 7.25, 18.726], [-5.733, 8.688, 18.726], [-3.144, 9.264, 18.726], [-7.747, 10.702, 18.726], [-8.323, 8.113, 18.726], [-10.336, 10.127, 18.726], [-0.172, 4.181, 20.854], [2.418, 4.757, 20.854], [-2.185, 6.195, 20.854], [0.404, 6.77, 20.854], [-4.199, 8.209, 20.854], [-4.774, 5.62, 20.854], [-6.213, 10.223, 20.854], [-6.788, 7.634, 20.854], [-8.227, 12.236, 20.854], [-8.802, 9.647, 20.854], [1.842, 2.168, 20.854]]}, "run_times": ["search of a film's placings with PET-MAD (100 atoms): 49 s on 16 vCPUs (AMD EPYC).", "r²SCAN+rVV10 relaxation of a slab, 5 runs (44 to 100 atoms): 82 to 879 s each on 16 vCPUs (AMD EPYC)."]}